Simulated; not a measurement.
{"formula": "Sc6RhIr5", "space_group": "Cmmm", "property": "relaxed structure and formation energy", "method": {"name": "r²SCAN", "program": "our DFT code", "known_error": "On alloys and other crystals with few anions or none in our tests, it missed measured formation enthalpies by 0.05 eV per atom and volumes by 1.5% on average. Its competing phases and elements may have used any of our builds. Put on one zero, their energies agreed within 0.13 meV per atom in nine of ten, but about one magnetic run in fifty ended in another state."}, "notes": ["A learned potential took the relaxation's first steps, and DFT finished it. No distortion of lower symmetry was looked for, except any that an order of spins or orbitals brings, so the crystal may be unstable against one.", "The values with spin–orbit coupling rest on a further run, with no atom moved. All the others leave it out. In our tests on six compounds, our DFT code and VASP differed by 0.01 eV per atom on average in the coupling's effect on the formation energy.", "The hull is built from a list of measured and predicted phases of these elements, in the same method. Most of those were relaxed by a learned potential and then loosely by DFT, which in a few left the potential's cell as it was.", "In our tests the cohesive energies of 22 transition metals missed by 0.4 eV per atom on average, and a compound carries its elements' errors in proportion.", "The states at the Fermi level are averaged over about 0.1 eV.", "A label such as Sc1 counts that element's sites, in the structure's order.", "The formation energy is relative to hcp Sc (ferromagnetic in r²SCAN, unlike the real metal; the moments lower that metal by about 40 meV per Sc atom), fcc Rh and fcc Ir.", "Our list of phases has no other structure of this formula, so none was compared."], "structure": {"cell": {"a": 4.543, "b": 13.629, "c": 6.418}, "sites": [["Sc", "4k", 0, 0, 0.2493], ["Sc", "8n", 0, 0.3335, 0.2492], ["Rh", "2b", 0.5, 0, 0], ["Ir", "2c", 0.5, 0, 0.5], ["Ir", "4i", 0, 0.1665, 0], ["Ir", "4j", 0, 0.1668, 0.5]], "relaxed_in": "r²SCAN", "before_relaxation": {"source": "a calculated one from the Alexandria database", "space_group": "Cmmm", "cell": {"a": 4.584, "b": 13.741, "c": 6.417}, "sites": [["Sc", "4k", 0, 0, 0.2498], ["Sc", "8n", 0, 0.3334, 0.2496], ["Rh", "2b", 0.5, 0, 0], ["Ir", "2c", 0.5, 0, 0.5], ["Ir", "4i", 0, 0.1665, 0], ["Ir", "4j", 0, 0.1667, 0.5]]}}, "values": {"formation_energy_eV_per_atom": -1.117, "energy_above_hull_meV_per_atom": 2, "cohesive_energy_eV_per_atom": 6.55, "band_gap_eV": 0.0, "states_at_fermi_level_per_eV_per_atom": 0.21, "unenhanced_sommerfeld_coefficient_mJ_per_K2_per_mol_of_atoms": 0.51, "density_g_per_cm3": 11.15, "volume_Å3_per_atom": 16.56, "magnetic_order": "none", "formation_energy_with_spin_orbit_eV_per_atom": -1.1, "band_gap_with_spin_orbit_eV": 0.0, "states_at_fermi_level_with_spin_orbit_per_eV_per_atom": 0.21, "dimensions_of_bonding": 3, "is_polar": false, "nearest_neighbours_Å": {"Sc–Ir": 2.78, "Sc–Rh": 2.78}, "neighbours": {"Sc1": "6 Ir at 2.78 Å, 2 Rh at 2.78 Å and 6 Sc (1 at 3.20, 4 at 3.21 and 1 at 3.22 Å)", "Sc2": "1 Rh at 2.78 Å, 7 Ir at 2.78 Å and 6 Sc (1 at 3.20, 2 at 3.21 and 3 at 3.22 Å)", "Rh": "8 Sc at 2.78 Å and 6 Ir at 3.21 Å", "Ir1": "8 Sc at 2.78 Å, 2 Rh at 3.21 Å and 4 Ir at 3.21 Å", "Ir2": "8 Sc at 2.78 Å, 4 Ir (2 at 3.21 and 2 at 3.22 Å) and 2 Rh at 3.21 Å", "Ir3": "8 Sc at 2.78 Å and 6 Ir at 3.21 Å"}, "lowest_mixture_of_other_formulas": [{"formula": "ScIr", "space_group": "Pm-3m", "share_of_atoms": 0.667, "formation_energy_eV_per_atom": -1.122, "structure_is_from": "the Materials Project"}, {"formula": "Sc2RhIr", "space_group": "Fm-3m", "share_of_atoms": 0.333, "formation_energy_eV_per_atom": -1.112, "structure_is_from": "the Materials Project"}], "energy_above_that_mixture_meV_per_atom": 2}, "notes_on_the_results": {"notes": ["The relaxed crystal is itself among the listed phases, one from Alexandria.", "No lower state came from starting with parallel or opposed spins."]}, "run_times": {"relaxation_and_ground_state": ["The learned potential PET-MAD, first guess at the structure, which DFT may not use (12 atoms): 10 s on 4 vCPUs (Intel Xeon).", "Our DFT code, r²SCAN single point, 7 runs (12 atoms): from 13 s (160 k-points, light settings) to 30 s (432 k-points) on 4 vCPUs (AMD EPYC), summing to 2.4 min.", "Our DFT code, r²SCAN single point, 4 runs (24 atoms, spin-polarised, light settings): from 16 s (80 k-points) to 33 s (96 k-points) on 16 vCPUs (AMD EPYC), summing to 1.7 min.", "Our DFT code, r²SCAN relaxation (12 atoms, 192 k-points, 5 steps): 11 s on 16 vCPUs (AMD EPYC).", "Our DFT code, r²SCAN single point with band energies (12 atoms, 216 k-points, bands at 214 k-points): 15 s on 16 vCPUs (AMD EPYC).", "Our DFT code, r²SCAN single point with density of states (12 atoms, 135 k-points, 1,080-point k-mesh for the density of states): 12 s on 16 vCPUs (AMD EPYC).", "Our DFT code, r²SCAN+SOC single point with density of states (12 atoms, 135 k-points, 1,080-point k-mesh for the density of states): 50 s on 16 vCPUs (AMD EPYC).", "Together these used 61 vCPU-minutes."]}}